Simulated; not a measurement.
{"formula": "Rb3Mg2US6", "space_group": "C2/m", "property": "Bader charges", "method": {"name": "r²SCAN+rVV10, with Bader's analysis of the density", "program": "our DFT code", "known_error": "In our tests on over 100 crystals, our DFT code's and VASP's mean charges of an element differed by 0.01 e in the median, and by about 0.3 e at most, in perchlorates, where our DFT code's match a calculation with all the electrons."}, "notes": ["A Bader charge is not an oxidation state: in a salt it's usually smaller, and in an alloy it also counts how the atoms share the space.", "Our own script averages the atoms' charges, and gives any maximum of the density on a bond between two like atoms of a non-metal or metalloid to those atoms.", "The values leave out spin–orbit coupling.", "The remaining notes are on the crystal's structure and ground state.", "A partly filled 5f shell has several states in r²SCAN, and a calculation can end in one that is up to 0.1 eV per atom above the lowest, with another gap and another ranking of the magnetic orders.", "The ground state's moments on uranium are the spins alone, without the orbital moments that spin–orbit coupling brings. The real moments on uranium, and their order, may be quite different, or they may vanish.", "r²SCAN puts the filled 5f levels of uranium too high and the empty ones too low, so the real gap may be much wider than r²SCAN's.", "With spin–orbit coupling a gap in r²SCAN+rVV10 is usually too narrow, so it needn't be nearer the real one than the gap without.", "r²SCAN+rVV10 can choose the wrong magnetic order, or give one to a crystal that really has none."], "caution": "The crystal's structure or ground state is in some doubt; see the notes after the results.", "values": {"mean_charges_e": {"Rb": 0.79, "Mg": 1.71, "U": 2.21, "S": -1.34}, "mean_basin_volumes_Å3": {"Rb": 26.2, "Mg": 6.0, "U": 18.3, "S": 31.6}}, "structure": {"cell": {"a": 6.735, "b": 11.673, "c": 7.913, "beta": 106.41}, "sites": [["Rb", "2a", 0, 0, 0], ["Rb", "4g", 0, 0.3297, 0], ["Mg", "4h", 0, 0.1664, 0.5], ["U", "2d", 0, 0.5, 0.5], ["S", "4i", 0.2327, 0, 0.6882], ["S", "8j", 0.2276, 0.3349, 0.6864]], "relaxed_in": "r²SCAN+rVV10", "starting_structure": "a calculated one from the Alexandria database"}, "ground_state": {"method": "r²SCAN+rVV10", "program": "our DFT code", "energy_above_hull_meV_per_atom": 7, "magnetic_order": "ferromagnetic", "kind_of_order_is_decided_in_this_method": false}, "notes_on_the_results": {"notes": ["The remaining notes are on the crystal's structure and ground state.", "The magnetic order is undecided, since the lowest states are too close to rank with confidence."]}, "run_times": {"this_property": ["Our DFT code, r²SCAN+rVV10 single point with Bader charges (12 atoms, 180 k-points, spin-polarised): 52 s on 16 vCPUs (Intel Xeon)."]}}